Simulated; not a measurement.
{"formula": "CaLaRh2", "space_group": "Fm-3m", "property": "optical response and colour of a metal", "method": {"name": "r²SCAN", "program": "dft", "known_error": "In our tests on 21 metals, its reflectance near 633 nm missed the measured one by 4 percentage points in the median, but by 19 to 28 in copper, TiN and AuAl₂, and in an earlier test by 38 in VN."}, "notes": ["The spectrum is that of independent particles, without local fields or spin–orbit coupling. The free electrons' damping isn't calculated, but taken as 0.1 eV. The transitions between bands are smeared by 0.1 eV, and their lifetimes, which would smooth peaks and dips, are left out.", "A reflectance is a flat surface's at normal incidence, and the colour is that of its mirror reflection in daylight. They and ε are means over polarisations. The film is free-standing and has that mean ε, and the sunlight is AM1.5G. The sphere is far smaller than the wavelength, and a value for a range is a mean over photon energy.", "r²SCAN misplaces the f levels of La, so the transitions from or to them are unreliable.", "The lowest plasmon is taken as the first energy at which ε₁ rises through zero with an ε₂ under 2, or under 5 if that zero is sharp. The strongest peak of energy loss can lie far higher. Over 8 eV ε₁ often grazes zero, so the plasmon can be many eV wide, and another zero could have counted. Its energy hasn't been tested against measurement."], "structure": {"cell": {"a": 6.974}, "sites": [["Ca", "4a", 0, 0, 0], ["La", "4b", 0.5, 0.5, 0.5], ["Rh", "8c", 0.25, 0.25, 0.25]], "relaxed_in": "r²SCAN", "starting_structure": "a calculated one from the Alexandria database"}, "values": {"unscreened_plasma_energy_of_free_electrons_eV": 4.94, "lowest_plasmon_eV": 11.04, "interband_onset_eV": null, "reflectance_percent": {"450 nm": 45, "550 nm": 46, "633 nm": 49, "650 nm": 52}, "permittivity_at_633_nm": {"ε1": -2.3, "ε2": 12}, "interband_ε2": {"0.5 eV": 47, "0.75 eV": 43, "1 eV": 38, "1.25 eV": 21, "1.5 eV": 16, "2 eV": 12, "3 eV": 9.8, "5 eV": 8.0}, "plasmonic_quality_−ε1/ε2_at_633_nm": 0.19, "colour_CIELAB": {"L*": 74, "a*": 1, "b*": 2, "C*": 2}, "sunlight_absorbed_by_an_opaque_piece_percent": 41, "daylight_through_a_10_nm_film_percent": 34, "absorption_of_a_small_sphere_in_water_um2_per_um3": {"400 to 700 nm": 21, "700 to 1350 nm": 6.5}, "mean_interband_ε2_from_800_to_2500_nm": 34}, "ground_state": {"method": "r²SCAN", "program": "dft", "energy_above_hull_meV_per_atom": 87, "magnetic_order": "none"}, "notes_on_the_results": {"notes": ["The mean ε₁ first rises through zero at 2.59 eV, but with an ε₂ of 12 that is too damped to count as a plasmon. The lowest zero that is sharp, or has little loss, is the plasmon at 11.04 eV.", "Up to 8 eV, the mean ε₂ of the transitions between bands has local peaks of 60 at 0.6 eV and 12 at 4.6 eV. It is already over 1 at 0.3 eV, the lowest energy that is looked at, so no onset is given. A clear window, in which it stays under 1 just above the plasmon, is looked for only where the plasmon lies under 5 eV.", "The absorption of a small sphere of it in water has no strong, clear peak between 0.5 and 5 eV, but rises to 62 μm² per μm³ by 5 eV. The sphere's plasmon needs ε₁ near −3.5 and a small ε₂."]}, "run_times": {"this_property": ["r²SCAN single point with independent-particle optics (4 atoms, 9×9×9 k-mesh, 82 bands, k·p interpolation between the k-points): 54 s on 4 vCPUs (Intel Xeon)."]}}